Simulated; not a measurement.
{"formula": "AgPdF6", "space_group": "P-1", "property": "surface energy and band edges", "of": {"face": "(1 1 1)", "termination": "0.5 F (out of AgPdF2), with half a plane of F at 1.63 Å, half a plane of AgPdF2 at 1.87 Å, half a plane of F at 2.15 Å, 2 F at 3.48 Å, AgPdF1.5 (out of AgPdF2) at 3.73 Å and 2 F at 3.99 Å beneath it as cut"}, "method": {"name": "r²SCAN on a slab, with HSE06 for the band edges that are marked so", "program": "dft", "known_error": "Magnets with a gap are untested, and on ten faces of other crystals ionisation energies were on average 0.8 eV too low in r²SCAN and 0.4 eV off in HSE06, and up to 1.7 and 1.1 too low."}, "notes": ["The slab was started in the crystal's magnetic order, and no other was tried at the face.", "The band edges are the crystal's own, and leave out the face's states in the gap.", "The moments are sizes, for each element's outermost atoms, however deep those lie. Each is within a sphere whose radius is about 0.4 of its atom's shortest bond, so a change in that bond at the face changes the value by that alone.", "The cut isn't flat, but goes round some atoms.", "The cut breaks 10.5 Ag–F (2.15 to 2.38 Å) bonds per nm², for the two new faces together.", "The slab's atoms weren't shaken in DFT, so any distortion that orders the orbitals at the face may have been missed. In our tests with a U on six faces whose ions have a choice of orbitals, shaking lowered two surface energies, by 12 and 23%.", "The slab is bare and stoichiometric. A learned potential (PET-OMat) chose its cut and starting positions, from which r²SCAN relaxed it, with its middle held. A reconstruction may have been missed.", "The remaining notes are on the crystal's structure and ground state.", "A measured crystal that otherwise matches it is reported with a distortion to a lower symmetry, which the calculated one lacks.", "r²SCAN can choose the wrong magnetic order, or give one to a crystal that really has none."], "caution": "The crystal's structure or ground state is in some doubt; see the notes after the results.", "values": {"surface_energy_J_per_m2": 0.45, "ionisation_energy_eV": 8.98, "electron_affinity_eV": 8.52, "ionisation_energy_hse06_eV": 10.17, "electron_affinity_hse06_eV": 8.14, "gap_at_face_eV": 0.12, "filled_surface_states_above_valence_top_eV": 0.15, "empty_surface_states_below_conduction_bottom_eV": 0.19, "tensile_surface_stress_averaged_over_directions_N_per_m": 0.2, "outer_atoms_move_out_from_slab_middle_A": {"F": -0.16}, "moment_within_spheres_of_topmost_atoms_μB": {"Ag": 0.41}, "their_moment_within_spheres_in_the_crystal_μB": {"Ag": 0.55}}, "structure": {"cell": {"a": 4.959, "b": 4.984, "c": 5.42, "alpha": 90.7, "beta": 113, "gamma": 117.7}, "sites": [["Ag", "1a", 0, 0, 0], ["Pd", "1g", 0, 0.5, 0.5], ["F", "2i", 0.157, 0.2617, 0.7302], ["F", "2i", 0.1753, 0.4327, 0.2604], ["F", "2i", 0.4261, 0.8679, 0.7263]], "relaxed_in": "r²SCAN", "starting_structure": "a calculated one from the Alexandria database", "slab": {"atoms": 160, "thickness_A": 18.5, "surface_cell": {"a": 7.41, "b": 15.49, "gamma": 91.3}}}, "ground_state": {"method": "r²SCAN", "program": "dft", "energy_above_hull_meV_per_atom": 5, "magnetic_order": "antiferromagnetic", "kind_of_order_is_decided_in_this_method": false}, "notes_on_the_results": {"notes": ["The remaining notes are on the crystal's structure and ground state.", "The crystal's relaxation began in space group R-3 with 8 atoms in the primitive cell, and didn't keep that symmetry.", "The crystal lies 5 meV per atom above another structure of this formula, one from the Materials Project in space group P-1 too but with its atoms arranged differently.", "The magnetic order is undecided, since the lowest states are too close to rank with confidence.", "Without a U, the gap in r²SCAN of a compound with moments on an open d shell can be several times too narrow."]}, "run_times": {"this_property": ["The learned potential PET-OMat, first guess at the structure, which DFT may not use (16 atoms): 9 s on 4 vCPUs (AMD EPYC).", "The learned potential PET-OMat, screening and relaxations of candidate slabs, 5 runs: from 9 s (at most 96 atoms) to 8.2 min (at most 96 atoms, 13 faces) on 16 vCPUs (AMD EPYC), summing to 22 min.", "r²SCAN relaxation in a fixed cell, 7 runs (spin-polarised, cell with vacuum): from 1.9 min (48 atoms, 25 k-points, 3 steps) to 17 min (112 atoms, 15 k-points, 4 steps) on 16 vCPUs (Intel Xeon), summing to 40 min.", "r²SCAN relaxation in a fixed cell (160 atoms, 15 k-points, spin-polarised, cell with vacuum, 9 steps): 20 min on 32 vCPUs (Intel Xeon).", "r²SCAN single point, 10 runs (spin-polarised): from 28 s (16 atoms, 180 k-points) to 8.2 min (48 atoms, 56 k-points, cell with vacuum) on 16 vCPUs (Intel Xeon), summing to 33 min.", "r²SCAN single point, 2 runs (32 k-points, spin-polarised, cell with vacuum): 15 min (112 atoms) and 18 min (160 atoms) on 32 vCPUs (Intel Xeon).", "r²SCAN single point with band energies, 3 runs (spin-polarised): from 18 s (16 atoms, 96 k-points, bands at 1 k-point) to 8.1 min (80 atoms, 56 k-points, bands at 20 k-points, cell with vacuum) on 16 vCPUs (Intel Xeon), summing to 14 min.", "r²SCAN single point with band energies (16 atoms, 36 k-points, bands at 1 k-point, spin-polarised): 20 s on 4 vCPUs (Intel Xeon).", "r²SCAN single point with band energies (160 atoms, 32 k-points, bands at 17 k-points, spin-polarised, cell with vacuum): 34 min on 32 vCPUs (Intel Xeon).", "HSE06 single point, 3 runs (spin-polarised): from 40 s (16 atoms, 36 k-points) to 7.3 min (48 atoms, 9 k-points, cell with vacuum) on 16 vCPUs (Intel Xeon), summing to 11 min.", "HSE06 single point (112 atoms, 6 k-points, spin-polarised, cell with vacuum): 21 min on 32 vCPUs (Intel Xeon).", "Together these used 90 vCPU-hours.", "These runs were for 3 cuts of its faces together."]}}